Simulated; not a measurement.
{"formula": "Zr2AlSi2", "space_group": "Immm", "property": "optical response and colour of a metal", "method": {"name": "r²SCAN", "program": "dft", "known_error": "In our tests on 21 metals, its reflectance near 633 nm missed the measured one by 4 percentage points in the median, but by 19 to 28 in copper, TiN and AuAl₂, and in an earlier test by 38 in VN."}, "notes": ["The spectrum is that of independent particles, without local fields or spin–orbit coupling. The free electrons' damping isn't calculated, but taken as 0.1 eV. The transitions between bands are smeared by 0.1 eV, and their lifetimes, which would smooth peaks and dips, are left out.", "A reflectance is a flat surface's at normal incidence, and the colour is that of its mirror reflection in daylight. They and ε are means over polarisations. The film is free-standing and has that mean ε, and the sunlight is AM1.5G. The sphere is far smaller than the wavelength, and a value for a range is a mean over photon energy.", "The lowest plasmon is taken as the first energy at which ε₁ rises through zero with an ε₂ under 2, or under 5 if that zero is sharp. The strongest peak of energy loss can lie far higher. Over 8 eV ε₁ often grazes zero, so the plasmon can be many eV wide, and another zero could have counted. Its energy hasn't been tested against measurement."], "values": {"unscreened_plasma_energy_of_free_electrons_eV": 4.29, "least_unscreened_plasma_energy_over_polarisations_eV": 3.61, "polarisation_of_plasmon_and_onset": "along b", "lowest_plasmon_eV": 17.45, "interband_onset_eV": null, "reflectance_percent": {"450 nm": 50, "550 nm": 51, "633 nm": 54, "650 nm": 54}, "permittivity_at_633_nm": {"ε1": 4.0, "ε2": 23}, "interband_ε2": {"0.5 eV": 47, "0.75 eV": 32, "1 eV": 25, "1.25 eV": 23, "1.5 eV": 21, "2 eV": 22, "3 eV": 17, "5 eV": 13}, "colour_CIELAB": {"L*": 77, "a*": 1, "b*": 1, "C*": 2}, "sunlight_absorbed_by_an_opaque_piece_percent": 45, "daylight_through_a_10_nm_film_percent": 21, "width_of_hyperbolic_range_eV": 0.0, "absorption_of_a_small_sphere_in_water_um2_per_um3": {"400 to 700 nm": 12, "700 to 1350 nm": 5.4}, "mean_interband_ε2_from_800_to_2500_nm": 28}, "structure": {"cell": {"a": 3.873, "b": 5.6, "c": 7.916}, "sites": [["Zr", "4i", 0, 0, 0.2909], ["Al", "2b", 0, 0.5, 0.5], ["Si", "4g", 0, 0.2872, 0]], "relaxed_in": "r²SCAN", "starting_structure": "a calculated one, made by putting other elements into a structure from the Materials Project or the Crystallography Open Database and relaxing it with the learned potential PET-OMat"}, "ground_state": {"method": "r²SCAN", "program": "dft", "energy_above_hull_meV_per_atom": 4, "magnetic_order": "none"}, "notes_on_the_results": {"notes": ["The free electrons' plasma energy is 4.29 eV (3.6 along a, 4.8 along b and 4.4 along c). The plasmon is given for light polarised along b, where the crystal conducts best. That polarisation's ε₁ first rises through zero at 1.31 eV, but with an ε₂ of 23 that is too damped to count as a plasmon. The lowest zero that is sharp, or has little loss, is the plasmon at 17.45 eV.", "For light polarised along b, the ε₂ of the transitions between bands is already over 1 at 0.3 eV, the lowest energy that is looked at, so no onset is given. A clear window, in which it stays under 1 just above the plasmon, is looked for only where the plasmon lies under 5 eV.", "At 633 nm, depending on the polarisation, it reflects 54% along a, 56% along b and 51% along c, a contrast of 5 points.", "The absorption of a small sphere of it in water has no strong, clear peak between 0.5 and 5 eV, but rises to 40 μm² per μm³ by 5 eV. The sphere's plasmon needs ε₁ near −3.5 and a small ε₂.", "From 3.81 eV to 5.27 eV, ε₁ is negative for one polarisation and positive for another, and that is the widest of several such stretches. But to count as hyperbolic it has to be larger in size than ε₂ in both, and no such range is 0.05 eV wide. Within that stretch it comes nearest at 4.81 eV, where ε is 2.5 + 15i along a, −2.2 + 13i along b and −0.07 + 12i along c."]}, "run_times": {"this_property": ["r²SCAN single point with independent-particle optics (5 atoms, 768 k-points, 384-point k-mesh for the optics, 56 bands, k·p interpolation between the k-points): 37 s on 4 vCPUs (AMD EPYC)."]}}